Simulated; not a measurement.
{"formula": "Rh3Bi12Cl2", "space_group": "Fddd", "property": "Bader charges", "method": {"name": "r²SCAN+rVV10, with Bader's analysis of the density", "program": "our DFT code", "known_error": "In our tests on over 100 crystals, our DFT code's and VASP's mean charges of an element differed by 0.01 e in the median, and by about 0.3 e at most, in perchlorates, where our DFT code's match a calculation with all the electrons."}, "notes": ["Sites are numbered by element in the order of the structure's list, and are given only where an element's atoms differ by 0.05 e or more.", "A Bader charge is not an oxidation state: in a salt it's usually smaller, and in an alloy it also counts how the atoms share the space.", "Our own script averages the atoms' charges, and gives any maximum of the density on a bond between two like atoms of a non-metal or metalloid to those atoms.", "Electrons between the atoms, as in an electride, count as an atom's unless the density has a maximum there.", "The values leave out spin–orbit coupling."], "values": {"mean_charges_e": {"Rh": -0.67, "Bi": 0.29, "Cl": -0.74}, "charges_of_unlike_sites_e": {"Bi1": 0.4, "Bi2": 0.21, "Bi3": 0.26}, "mean_basin_volumes_Å3": {"Rh": 19.9, "Bi": 29.7, "Cl": 30.2}}, "structure": {"origin_choice": 2, "cell": {"a": 7.197, "b": 16.649, "c": 31.804}, "sites": [["Rh", "8a", 0.125, 0.125, 0.125], ["Rh", "16c", 0, 0, 0], ["Bi", "32h", 0.003, 0.253, 0.0726], ["Bi", "32h", 0.0839, 0.3364, 0.5131], ["Bi", "32h", 0.0868, 0.322, 0.9278], ["Cl", "16f", 0.125, 0.4161, 0.125]], "relaxed_in": "r²SCAN+rVV10", "starting_structure": "a calculated one from the Materials Project"}, "ground_state": {"method": "r²SCAN+rVV10", "program": "our DFT code", "energy_above_hull_meV_per_atom": 0, "magnetic_order": "none"}, "notes_on_the_results": {"notes": ["The remaining notes are on the crystal's structure and ground state.", "Spin–orbit coupling takes the ground state's density of states at the Fermi level from 0.08 to 0.14 per eV per atom."]}, "run_times": {"this_property": ["Our DFT code, r²SCAN+rVV10 single point with Bader charges (34 atoms, 120 k-points): 53 s on 16 vCPUs (AMD EPYC)."]}}